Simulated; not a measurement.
{"formula": "SrPt2Sb2", "space_group": "P4/nmm", "property": "dilute substitutional solute", "of": {"solute": "Al"}, "method": {"name": "r²SCAN supercell, relaxed in a fixed cell and corrected for its strain", "program": "dft", "known_error": "In pure non-magnetic metals, plain r²SCAN missed 22 measured heats of solution by 0.13 eV on average and up to 0.5, 32 changes of volume by 0.6 Å³ and up to 3.8, with transition metals' the worst, and 18 bindings with a vacancy by 0.07 eV and up to 0.2, and all three heats at saturation were 0.3 to 0.7 eV too high; no compound was checked."}, "notes": ["One atom of Al took the place of one of Sb or Pt or Sr in a supercell of 50 atoms that repeats every 10.5 Å, and the atoms were relaxed in the fixed cell. Each of five unlike sites was calculated.", "An element's sites are numbered in the order in which the structure lists them.", "The values leave out spin–orbit coupling."], "values": {"heat_of_solution_from_its_element_eV": null, "heat_of_solution_at_saturation_eV": null, "change_of_volume_Å3_per_solute_atom": null}, "structure": {"origin_choice": 2, "cell": {"a": 4.71, "c": 10.55}, "sites": [["Sr", "2c", 0.25, 0.25, 0.2402], ["Pt", "2a", 0.75, 0.25, 0], ["Pt", "2c", 0.25, 0.25, 0.6239], ["Sb", "2b", 0.75, 0.25, 0.5], ["Sb", "2c", 0.25, 0.25, 0.8743]], "relaxed_in": "r²SCAN", "starting_structure": "a calculated one from the Materials Cloud three-dimensional crystals database, as copied in the data set Massive Atomic Diversity"}, "ground_state": {"method": "r²SCAN", "program": "dft", "energy_above_hull_meV_per_atom": 2, "magnetic_order": "none"}, "notes_on_the_results": {"notes": ["With the Al on Sb1, a check fails. The crystal itself has a lower form, into which the defect lets it relax. With the atom put back, the supercell of 50 atoms relaxes to 6 meV per atom under the crystal, or 0.29 eV in all. There Pt has moved furthest, by 0.24 Å, and to within 0.1 Å the space group is P2_1/m. In a metal, so small a gain may come from the sampling of k-points. With the Al on Sb2, a check fails. The crystal itself has a lower form, into which the defect lets it relax. With the atom put back, the supercell of 50 atoms relaxes to 6 meV per atom under the crystal, or 0.29 eV in all. There Pt has moved furthest, by 0.25 Å, and to within 0.1 Å the space group is P-1. In a metal, so small a gain may come from the sampling of k-points. So the numbers below are only as calculated, and none counts as a value.", "Its heat of solution on Sb1 is −1.49 eV, counted from fcc Al (space group Fm-3m), so dissolving it gives off heat. That is for the growth of the host that favours the solute most, with a chemical potential, counted from the element at 0 K, of −0.70 eV for Sb, in equilibrium with solid SrPt₃ from OQMD, solid SrPt₄Sb₆ (structure by analogy) and solid SrPtSb from Alexandria. The heat would be −1.13 eV on Sb2, 0.12 eV on Pt1, 0.86 eV on Sr and 1.03 eV on Pt2, in the growth that favours each. At saturation the heat on Sb1 is 0.67 eV, with chemical potentials, counted from the elements at 0 K, of −2.16 eV for Al and −0.70 eV for Sb, in equilibrium with solid SrPt₃ from OQMD, solid SrPt₄Sb₆ (structure by analogy), solid SrPtSb from Alexandria and solid Pt₂Al from the Materials Project. That heat depends on how stable solid SrPt₃, solid SrPt₄Sb₆ and solid SrPtSb really are, for which only a predicted structure was used. The higher the heat at saturation, the less dissolves.", "With the Al on Sb1, relaxing moves the nearest atoms: 4 Pt by 0.13 Å inwards on average. The Al stays on the site, and as nearest neighbours has 4 Pt at 2.56 Å. By the cell's stress and the host's bulk modulus, each atom of Al would shrink the crystal by 10.6 Å³, or 45% of a mean atom's volume. For the fixed cell's strain, 0.02 eV has been taken off its energy there. The solute is set against the supercell relaxed without it, which lies 0.29 eV under the undistorted crystal. This state has no moments, and no run started with one on the solute.", "With the Al on Pt1 or Pt2, a check fails. The crystal itself has a lower form, into which the defect lets it relax. With the atom put back, the supercell of 50 atoms relaxes to 6 meV per atom under the crystal, or 0.28 eV in all. There Pt has moved furthest, by 0.22 Å, and to within 0.1 Å the space group is P-1. In a metal, so small a gain may come from the sampling of k-points. With the Al on Sr, a check fails. The crystal itself has a lower form, into which the defect lets it relax. With the atom put back, the supercell of 50 atoms relaxes to 6 meV per atom under the crystal, or 0.29 eV in all. There Pt has moved furthest, by 0.23 Å, and to within 0.1 Å the space group is P-1. In a metal, so small a gain may come from the sampling of k-points. That bears only on a much dearer site's figure.", "No site between the atoms was calculated. Each cell was relaxed again after the Al had been pushed 0.3 Å off its place, so that no symmetry could hold it. That gained no more than 0.02 eV. A lower form may still have been missed. Zero-point motion and the entropy of vibrations are left out."]}, "run_times": {"this_property": ["Choice of a supercell: 3 s on 16 vCPUs (AMD EPYC).", "r²SCAN single point, 3 runs (10 atoms, 720 k-points): 80 s to 1.7 min each on 4 vCPUs, summing to 4.4 min.", "r²SCAN single point, 15 runs (50 atoms): from 68 s (18 k-points, spin-polarised) to 5.9 min (144 k-points) on 16 vCPUs, summing to 57 min.", "r²SCAN relaxation in a fixed cell, 15 runs (50 atoms, 18 k-points): from 70 s (4 steps) to 3.8 min (16 steps) on 16 vCPUs, summing to 29 min.", "Together these used 23 vCPU-hours.", "Its runs, timed or not, include those on the perfect crystal, but not any shared ones behind its elements' energies and its competing phases."]}}